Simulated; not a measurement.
{"formula": "Sm2Be2GeO7", "space_group": "P-42_1m", "property": "elastic stiffness", "method": {"name": "r²SCAN, from the stresses under strains of about 1% with the atoms relaxed, at 0 K", "program": "our DFT code", "known_error": "In our tests of r²SCAN on semiconductors and insulators without moments, the bulk modulus was typically 6% from the measured one (167 crystals), and the shear modulus 4%, mostly too high (57)."}, "notes": ["The constants are the independent ones, in Voigt's notation, with x along a and y in the plane of a and b.", "The first three moduli are a polycrystal's, as Hill's means of Reuss's and Voigt's bounds, and they give the sound speeds and the Debye temperature. The hydrostatic bulk modulus is a single crystal's, in the limit of zero pressure. The minimum conductivity is Cahill's estimate of what vibrations alone would carry in the same solid fully disordered, at high temperature, and isn't the crystal's.", "An elastically stable crystal can still have unstable vibrations.", "With 4f held in the core, any softening from those electrons' order or their response to a strain is left out. In our tests on 19 such crystals of trivalent lanthanides, eight of them elements, the bulk modulus was typically 4% from the measured one.", "The remaining notes are on the crystal's structure and ground state.", "Sm is calculated as trivalent, with its 4f electrons held in the core, so their moment and levels are left out. Its PAW file is pslibrary's, regenerated with an added f projector that was set by agreement with VASP.", "Sm's empty 4f level may really lie below the conduction band, and narrow the gap.", "The gap in r²SCAN is usually too narrow, unless a real 4f level lies inside it."], "structure": {"cell": {"a": 7.504, "c": 4.849}, "sites": [["Sm", "4e", 0.1589, 0.6589, 0.4955], ["Be", "4e", 0.3659, 0.8659, 0.0434], ["Ge", "2a", 0, 0, 0], ["O", "2c", 0, 0.5, 0.8239], ["O", "4e", 0.358, 0.858, 0.7183], ["O", "8f", 0.0789, 0.1724, 0.7911]], "relaxed_in": "r²SCAN", "starting_structure": "a measured one from the Crystallography Open Database"}, "values": {"bulk_modulus_GPa": 164, "shear_modulus_GPa": 86.5, "young_modulus_GPa": 221, "poisson_ratio": 0.28, "elastically_stable": true, "elastic_constants_GPa": {"C11": 288, "C12": 123, "C13": 96.0, "C33": 270, "C44": 79.6, "C66": 97.9}, "density_g_per_cm3": 6.12, "hydrostatic_bulk_modulus_GPa": 163, "bulk_modulus_bounds_GPa": [163, 164], "shear_modulus_bounds_GPa": [86.1, 86.9], "universal_anisotropy_index": 0.05, "bulk_over_shear_modulus": 1.89, "young_moduli_along_x_y_z_GPa": [223, 223, 225], "linear_compressibilities_along_x_y_z_per_TPa": [1.88, 1.88, 2.36], "longitudinal_sound_speed_km_per_s": 6.75, "transverse_sound_speed_km_per_s": 3.76, "mean_sound_speed_km_per_s": 4.18, "debye_temperature_K": 554, "minimum_lattice_thermal_conductivity_W_per_m_K": 1.6}, "ground_state": {"method": "r²SCAN", "program": "our DFT code", "energy_above_hull_meV_per_atom": 0, "magnetic_order_without_4f_moments": "none"}, "run_times": {"this_property": ["Our DFT code, r²SCAN relaxation in a fixed cell for the elastic constants, 5 runs (24 atoms, 72 k-points): from 17 s (1 step) to 35 s (5 steps) on 16 vCPUs (AMD EPYC), summing to 2.1 min."]}}